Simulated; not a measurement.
{"formula": "Cs3NaAg2H6", "space_group": "P-3m1", "property": "Bader charges", "method": {"name": "r²SCAN, with Bader's analysis of the density", "program": "our DFT code", "known_error": "In our tests on over 100 crystals, our DFT code's and VASP's mean charges of an element differed by 0.01 e in the median, and by about 0.3 e at most, in perchlorates, where our DFT code's match a calculation with all the electrons."}, "notes": ["A Bader charge is not an oxidation state: in a salt it's usually smaller, and in an alloy it also counts how the atoms share the space.", "Our own script averages the atoms' charges, and gives any maximum of the density on a bond between two like atoms of a non-metal or metalloid to those atoms.", "The remaining notes are on the crystal's structure and ground state.", "The gap in r²SCAN is typically 20 to 30% too narrow, by our tests."], "structure": {"cell": {"a": 6.533, "c": 7.703}, "sites": [["Cs", "1a", 0, 0, 0], ["Cs", "2d", "1/3", "2/3", 0.2882], ["Na", "1b", 0, 0, 0.5], ["Ag", "2d", "1/3", "2/3", 0.713], ["H", "6i", 0.1753, 0.8247, 0.7024]], "relaxed_in": "r²SCAN", "starting_structure": "a calculated one from the Alexandria database"}, "values": {"mean_charges_e": {"Cs": 0.77, "Na": 0.85, "Ag": -0.01, "H": -0.53}, "mean_basin_volumes_Å3": {"Cs": 40.7, "Na": 11.3, "Ag": 31.6, "H": 14.0}}, "ground_state": {"method": "r²SCAN", "program": "our DFT code", "energy_above_hull_meV_per_atom": 29, "magnetic_order": "none"}, "run_times": {"this_property": ["Our DFT code, r²SCAN single point with Bader charges (12 atoms, 144 k-points): 10 s on 4 vCPUs (Intel Xeon)."]}}